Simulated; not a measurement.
{"formula": "HfPdSn", "space_group": "F-43m", "property": "relaxed structure and ground state", "method": {"name": "LDA", "program": "dft", "in_general": "The crystal is relaxed with density functional theory in a plane-wave PAW code, using LDA, the local density approximation, with spin. DFT starts from a learned potential's guess (PET-MAD or PET-OMat) where that lies near the starting structure, and from the starting structure too where the guess goes far. A few collinear magnetic orders are tried wherever a moment survives, and the relaxation keeps the starting symmetry unless such an order lowers it. All this is at 0 K, for perfectly ordered crystals, without zero-point energy, spin–orbit coupling, a Hubbard U or long-range dispersion forces.", "caveats": ["Its PAW files were made for PBE, and in tests two programs' LDA formation energies typically differed by 0.01 eV per atom, and by 0.02 in oxides."]}, "structure": {"cell": {"a": 6.229}, "sites": [["Hf", "4a", 0, 0, 0], ["Pd", "4c", 0.25, 0.25, 0.25], ["Sn", "4b", 0.5, 0.5, 0.5]], "relaxed_in": "LDA", "starting_structure": "a measured one from the Crystallography Open Database", "before_relaxation": {"space_group": "F-43m", "cell": {"a": 6.299}, "sites": [["Hf", "4a", 0, 0, 0], ["Pd", "4c", 0.25, 0.25, 0.25], ["Sn", "4b", 0.5, 0.5, 0.5]]}}, "values": {"volume_Å3_per_atom": 20.14, "density_g_per_cm3": 11.09, "formation_energy_eV_per_atom": -0.779, "band_gap_eV": 0.44, "least_direct_gap_eV": 1.26, "magnetic_order": "none"}, "measured": ["Measured at an unlisted temperature: a = 6.299 Å (Marazza et al., Journal of the Less-Common Metals 39, 341, 1975; COD 1527754). The relaxed volume is 3.3% smaller."], "notes_on_the_results": {"notes": ["Relaxed HfPdSn: space group F-43m, 3 atoms in the primitive cell, 20.14 Å³ per atom, 11.09 g/cm³", "Neighbours: Hf has 4 Pd at 2.70 Å and 6 Sn at 3.11 Å. Pd has 4 Sn at 2.70 Å and 4 Hf at 2.70 Å. Sn has 4 Pd at 2.70 Å and 6 Hf at 3.11 Å.", "Formation energy: −0.779 eV per atom, from hcp Hf (space group P6_3/mmc), fcc Pd (space group Fm-3m) and white Sn (space group I4_1/amd; LDA puts this form 18 meV per atom lower than grey Sn).", "Magnetism: no moments survive from a start with parallel spins.", "Band gap (LDA): 0.44 eV, indirect, from Γ to X. The least direct gap is 1.26 eV, at X."]}, "run_times": {"this_calculation": ["LDA single point, 3 runs (3 atoms): from 2 s (5×5×5 k-mesh, spin-polarised) to 3 s (9×9×9 k-mesh) on 4 vCPUs (AMD EPYC), summing to 8 s.", "LDA relaxation (3 atoms, 7×7×7 k-mesh, 4 steps): 3 s on 4 vCPUs (AMD EPYC).", "LDA single point with band energies, 3 runs (3 atoms, 7×7×7 k-mesh): from 2 s (bands at 12 k-points) to 3 s (bands at 11 k-points) on 4 vCPUs (AMD EPYC), summing to 8 s.", "Together these used 76 vCPU-seconds."]}}